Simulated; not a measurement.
{"formula": "Li2HfZrPt2Ga2", "space_group": "P-4m2", "property": "band gap", "method": {"name": "HSE06, without phonons or spin–orbit coupling, but for the values that name the coupling", "program": "dft", "known_error": "In our tests on nine compounds of Pd, Pt or Ir without moments, none an oxide, fluoride or chloride, HSE06 missed the measured gap by 0.3 eV on average, either way."}, "notes": ["HSE06's band edges were sought on its k-mesh, at points where the ground state's bands lie at or near their edges, and where its own levels pointed to a narrower gap. So a place that symmetry doesn't fix is usually taken from those bands, and is only rough.", "The change that spin–orbit coupling makes to the gap is from HSE06 made self-consistent with it.", "Coordinates of k are in the reciprocal axes of the conventional cell."], "values": {"band_gap_eV": 1.78, "gap_type": "indirect", "valence_top_at": "near k = (0.16, 0.16, 0.32)", "conduction_bottom_at": "M", "least_direct_gap_eV": 2.09, "least_direct_gap_at": "Γ", "band_gap_with_spin_orbit_eV": 1.75, "least_direct_gap_with_spin_orbit_eV": 2.03}, "structure": {"cell": {"a": 4.448, "c": 6.293}, "sites": [["Li", "2g", 0, 0.5, 0.2489], ["Hf", "1a", 0, 0, 0], ["Zr", "1c", 0.5, 0.5, 0.5], ["Pt", "2g", 0, 0.5, 0.7529], ["Ga", "1b", 0.5, 0.5, 0], ["Ga", "1d", 0, 0, 0.5]], "relaxed_in": "r²SCAN", "starting_structure": "a calculated one from the Open Quantum Materials Database"}, "ground_state": {"method": "r²SCAN", "program": "dft", "energy_above_hull_meV_per_atom": 0, "band_gap_eV": 1.54, "band_gap_with_spin_orbit_eV": 1.5, "magnetic_order": "none"}, "run_times": {"this_property": ["HSE06 single point with band energies, 2 runs (8 atoms): 8 s (32 k-points, bands at 1 k-point) and 28 s (72 k-points, bands at 5 k-points) on 16 vCPUs (Intel Xeon).", "HSE06+SOC single point with band energies (8 atoms, 32 k-points, bands at 1 k-point): 70 s on 16 vCPUs (Intel Xeon).", "Together these used 28 vCPU-minutes."]}}